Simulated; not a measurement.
{"formula": "TlBiGeS3", "space_group": "P2_1/m", "property": "relaxed structure and formation energy", "method": {"name": "r²SCAN+rVV10", "program": "dft"}, "notes": ["The values with spin–orbit coupling rest on a further run, with no atom moved. All the others leave it out. In our tests on four compounds of Pb, formation energies lay 0.12 eV per atom below measured enthalpies on average without the coupling, and 0.03 below with it.", "The hull is built from a list of measured and predicted phases of these elements, in the same method. Most of those were relaxed by a learned potential and then loosely by DFT, which in a few left the potential's cell as it was.", "Without spin–orbit coupling, which lowers free atoms of Tl, Pb, Bi and Po, the cohesive energy is too high.", "A label such as S1 counts that element's sites, in the structure's order.", "Our list of phases has no other structure of this formula, so none was compared.", "Its two gaps alone don't show whether spin–orbit coupling has inverted the bands.", "Without spin–orbit coupling, the gap in r²SCAN+rVV10 of a compound of Pb, Bi or Po can be far wider than the real one, as it is in PbTe and Bi₂Te₃.", "With spin–orbit coupling a gap in r²SCAN+rVV10 is usually too narrow, unless the bands are inverted, so it needn't be nearer the real one than the gap without."], "caution": "Some of these results are doubtful; see the notes after them.", "structure": {"cell": {"a": 9.006, "b": 3.847, "c": 9.229, "beta": 102.73}, "sites": [["Tl", "2e", 0.1807, 0.25, 0.1624], ["Bi", "2e", 0.1739, 0.25, 0.629], ["Ge", "2e", 0.5297, 0.25, 0.1186], ["S", "2e", 0.4947, 0.25, 0.7163], ["S", "2e", 0.7974, 0.25, 0.1448], ["S", "2e", 0.8618, 0.25, 0.5971]], "relaxed_in": "r²SCAN+rVV10", "before_relaxation": {"source": "a calculated one from the Alexandria database", "space_group": "P2_1/m", "cell": {"a": 9.084, "b": 3.906, "c": 10.405, "beta": 107.14}, "sites": [["Tl", "2e", 0.1866, 0.25, 0.2195], ["Bi", "2e", 0.1744, 0.25, 0.6349], ["Ge", "2e", 0.5255, 0.25, 0.1101], ["S", "2e", 0.5033, 0.25, 0.7451], ["S", "2e", 0.8009, 0.25, 0.1678], ["S", "2e", 0.8547, 0.25, 0.574]]}}, "values": {"formation_energy_eV_per_atom": -0.372, "energy_above_hull_meV_per_atom": 75, "cohesive_energy_eV_per_atom": 3.4, "band_gap_eV": 0.8, "gap_is_direct": false, "least_direct_gap_eV": 1.23, "density_g_per_cm3": 6.2, "volume_Å3_per_atom": 25.99, "magnetic_order": "none", "formation_energy_with_spin_orbit_eV_per_atom": -0.291, "band_gap_with_spin_orbit_eV": 0.54, "least_direct_gap_with_spin_orbit_eV": 0.9, "dimensions_of_bonding": 3, "is_polar": false, "nearest_neighbours_Å": {"Ge–S": 2.37, "Bi–S": 2.76, "Tl–S": 3.02}, "neighbours": {"Tl": "7 S (2 at 3.02, 1 at 3.42 and 4 at 3.47 Å) and 1 Ge at 3.26 Å", "Bi": "6 S at 2.76 to 2.82 Å [BiS₆ octahedron, angles 82 to 99°]", "Ge": "3 S (1 at 2.37 and 2 at 2.49 Å), 2 Ge at 2.87 Å and 1 Tl at 3.26 Å", "S1": "2 Ge at 2.49 Å (101° apart), 1 Bi at 2.82 Å and 2 Tl at 3.47 Å", "S2": "1 Ge at 2.37 Å, 2 Bi at 2.81 Å and 3 Tl (1 at 3.42 and 2 at 3.47 Å)", "S3": "3 Bi (1 at 2.76 and 2 at 2.80 Å) and 2 Tl at 3.02 Å"}, "shortest_distances_of_other_pairs_Å": {"Bi–Ge": 3.68, "Tl–Tl": 3.85, "Bi–Bi": 3.85}, "lowest_mixture_of_other_formulas": [{"formula": "TlBiGeS4", "space_group": "P2_1/c", "share_of_atoms": 0.583, "formation_energy_eV_per_atom": -0.48, "structure_is_by_analogy": true}, {"formula": "TlBiS2", "space_group": "R-3m", "share_of_atoms": 0.333, "formation_energy_eV_per_atom": -0.502, "structure_is_from": "the Materials Project"}, {"formula": "Ge", "share_of_atoms": 0.083}], "energy_above_that_mixture_meV_per_atom": 75}, "notes_on_the_results": {"notes": ["DFT reaches this structure both by itself and after a learned potential has taken the relaxation's first steps. No distortion of lower symmetry was looked for, except any that an order of spins or orbitals brings, so the crystal may be unstable against one.", "The crystal's relaxation moved far from the starting structure.", "Through its 7 S, Tl shares faces with 2 Tl, edges with 2 Tl, 4 Bi and 1 Ge, and corners with 6 Bi and 5 Ge. Through its 6 S, Bi shares edges with 4 Tl, 4 Bi and 2 Ge, and corners with 6 Tl. Through its 3 S, Ge shares edges with 1 Tl and 2 Bi, and corners with 5 Tl and 2 Ge (Ge–S–Ge 101°).", "The crystal's strongest bonds, judged by their lengths, formed layers before its relaxation, and now form a three-dimensional network. A bond that joins them, Tl–S, has shortened from 4.51 to 3.47 Å.", "The formation energy is relative to hcp Tl, rhombohedral Bi, diamond Ge and orthorhombic S₈.", "No moments survive from a start with parallel spins.", "The band gap is indirect, from a point near k = (0, 0.11, 0) to the zone-boundary point k = (0.5, 0.5, 0). The least direct gap lies at a point near k = (0, 0.11, 0). Here k is in the reciprocal axes of the conventional cell."], "on_the_method": {"known_error": "On compounds with a large volume per atom in our tests, it missed measured formation enthalpies by 0.06 eV per atom and volumes by 1.7% on average. Its competing phases and elements may have used any of our builds. Put on one zero, their energies agreed within 0.13 meV per atom in nine of ten, but about one magnetic run in fifty ended in another state."}}, "run_times": {"relaxation_and_ground_state": ["The learned potential PET-MAD, first guess at the structure, which DFT may not use (12 atoms): 16 s on 4 vCPUs (AMD EPYC).", "r²SCAN+rVV10 single point, 3 runs (12 atoms): from 6 s (24 k-points) to 21 s (30 k-points, spin-polarised) on 4 vCPUs (Intel Xeon), summing to 47 s.", "r²SCAN+rVV10 relaxation, 3 runs (12 atoms): from 17 s (24 k-points, 7 steps) to 25 s (30 k-points, 11 steps) on 16 vCPUs (Intel Xeon), summing to 60 s.", "r²SCAN+rVV10 relaxation (12 atoms, 18 k-points, 11 steps): 53 s on 4 vCPUs (Intel Xeon).", "r²SCAN+rVV10 single point with band energies, 3 runs (12 atoms, 30 k-points): from 11 s (bands at 34 k-points) to 19 s (bands at 58 k-points) on 16 vCPUs (Intel Xeon), summing to 42 s.", "r²SCAN+rVV10 single point with band energies, 2 runs (12 atoms, 30 k-points): 21 s (bands at 14 k-points) and 28 s (bands at 26 k-points) on 4 vCPUs (Intel Xeon).", "r²SCAN+rVV10+SOC single point with band energies, 2 runs (12 atoms, 24 k-points): 6 s (with a search for the band edges over many further k-points) and 16 s (bands at 16 k-points) on 16 vCPUs.", "Together these used 44 vCPU-minutes."]}}